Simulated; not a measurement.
{"defect": "interstitial H", "place": "2.4 Å into the GaN from interface 2, the N face, (000-1), of GaN under Al₂SiO₅", "stack": "Al₂SiO₅ on GaN(0001)", "series": ["interstitial H in a stack of Al₂SiO₅ on GaN(0001), by its depth at interface 2, the N face, (000-1), of GaN under Al₂SiO₅"], "model": "The clean cell has 275 atoms and is 11.5 × 11.5 Å in the plane. It repeats 13 Å of GaN and 11 Å of amorphous Al₂SiO₅, with no vacuum. The cell is a periodic stack of 13 Å of GaN(0001), at its own r²SCAN lattice in the plane, and 11 Å of amorphous Al₂SiO₅, of about 2.8 g/cm³. The channel's two faces have 14 Ga–O, 7 N–Al, 5 N–Si, 3 N–H and 1 Ga–H bonds. The film has just enough oxygen to close every shell. The learned potentials NEP89 and PET-MAD melted the film and cooled it over about 110 ps, with restraints that kept the faces' chosen bonds, the layers and a small dipole, and kept it from crystallising. It was chosen from several such quenches for a clean gap and a weak field in the channel, in r²SCAN. r²SCAN made and undid 12 defects in it, to let it settle, and relaxed its atoms and its period. A real interface has many local structures, and this is only one model.", "method": "Plane-wave PAW DFT in our DFT code, with waves that fade out about a cutoff of 510 eV and end at 561, the one k-point (¼, ¼, ¼) and 0.01 eV of Gaussian smearing. The meta-GGA r²SCAN and the screened hybrid HSE06 each relaxed all the atoms, at a fixed lattice. The learned potential PET-MAD, which knows no charge, relaxed 68 starts near this site and proposed 30 forms. Rough neutral single points, and then the relaxed states' orbitals, suggested which charges could be stable with the Fermi level between about -0.2 and 3.5 eV on HSE06's scale below. No charge past ±4 was tried, nor past ±2 in a cell that differs from the clean one only by an O atom or an added H. r²SCAN relaxed the likeliest forms, and some that were built by rule, with the charge +1, 0 or −1. In each charge that it held, it also relaxed any new form among the lowest two that another learned potential found from those forms and 32 or more distortions. That search had two rounds, whose starts and forms are counted together, repeats included. The second had more and other distortions, and handed up to twice as many forms to r²SCAN. HSE06 relaxed the lowest of them and further starts, with the charge +1, 0 or −1. Each charge's lowest state was then solved again, in every functional, with a free spin and a search for lower electronic states. A charge counts only if it stays at the defect. Its periodic images are removed by this study's own solution of Komsa and Pasquarello's model, with a Gaussian charge and a fitted dipole between layers of calculated permittivity, lined up at the far atoms. As a check, HSE06 relaxed each state again in a cell of twice the area, without that search. A layer's band edges are calculated apart, in the same functional on a k-mesh, and lined up by the potential at its inner atoms. They are the bulk material's, and lack a thin layer's confinement, though a monolayer's are those of the lone sheet. A crystal's have r²SCAN's shift from spin–orbit coupling, which nothing else has, and a glass's lie in the tails of its bands. No energy has vibrations or temperature.", "known_errors": "Against 10 measured levels of dangling bonds at Si and SiC under SiO₂, HSE06 was 0.58 eV off on average (28% of the gap). That failed our check, as it did no better between like cases than predicting no change. On Si its +1/0 levels were on average 0.31 eV too low (28%), and its 0/−1 levels 0.13 eV too high (12%). On SiC those of a C adatom over a second-layer C, which may not be the measured centre, were 2.01 eV too high (62%). On the hollow site, which was tried afterwards, its +1/0 level was 0.43 eV too low (13%), and its 0/−1 level 0.92 eV too high (28%). Against 46 measured levels of main-group defects in bulk crystals, placed in the middle of such stacks' channels, HSE06 gave a value for 43, and was 0.13 eV off on average (7% of the gap). That missed our marks, but beat predicting no change between like cases. Against 24 measured levels of transition metals placed likewise, HSE06 was 0.18 eV off on average (13% of the gap). That passed our check. Against 9 measured levels in insulators, which are less surely assigned, HSE06 gave a value for 7, and was 0.54 eV off on average (8% of the insulator's calculated gap), mostly too low. That missed our marks, but beat predicting no change between like cases. Against 36 measured valence offsets at insulators, HSE06 was 0.73 eV off on average (36% of their size), mostly too low. That missed our marks, but beat predicting no change between like cases. HSE06's isotropic hyperfine couplings were a median of 22% from 9 measured ones. That missed our marks, but beat predicting no change between like cases. A 4×4 k-mesh moved r²SCAN's formation energies of seven defects by up to 0.03 eV (about 1%) in a stack on Si that is 12 Å wide, and a Si vacancy's by 0.18 eV (about 5%) in one of 11 Å. The search for forms had one round unless the method says two, and it can miss a lower one, above all in a glass. After one round, a harder search put some charge over 0.1 eV lower in r²SCAN in 18 of 70 random defects, by 0.55 eV on average (19% of those formation energies) and up to 1.3. After two, a third round did so in 8 of 50 others, by 0.47 eV on average (23% of those formation energies) and up to 1.0. A state with fewer than two unpaired electrons had our DFT code's light search for lower electronic states, and its standard one lowered none of 180 such states. In 139 defects, VASP's r²SCAN levels on the same structures differed by 0.02 eV on average (0.8% of the first layer's HSE06 gap).", "notes": ["At a level outside the gap of GaN, one of the two charges would in time give its carrier to those bands. It stays at the defect here, since this thin cell's gap is wider or its own atoms hold it."], "conventions": "Edges, levels and orbitals count from each functional's own valence edge of GaN, where that layer comes nearest to the defect. A formation energy has the Fermi level there, and exchanges atoms with H₂ molecules. Atoms keep their numbers in the clean stack. The near atoms' places count from the defect's centre, with z across the layers. Each is at its periodic image nearest that, so a bond may cross the cell's edge. An IAO charge is an atom's charge in our DFT code's intrinsic atomic orbitals. A distortion includes any shift of whole layers against each other, which so small a cell can exaggerate.", "band_edges_eV": {"HSE06": {"GaN": {"valence": 0.0, "conduction": 3.21}, "amorphous Al₂SiO₅": {"valence": -0.95, "conduction": 4.77}}, "HISS": {"GaN": {"valence": 0.0, "conduction": 4.06}, "amorphous Al₂SiO₅": {"valence": -1.19, "conduction": 5.58}}, "TASK": {"GaN": {"valence": 0.0, "conduction": 3.11}, "amorphous Al₂SiO₅": {"valence": -0.77, "conduction": 5.75}}, "r²SCAN": {"GaN": {"valence": 0.0, "conduction": 2.36}, "amorphous Al₂SiO₅": {"valence": -0.7, "conduction": 3.92}}, "G₀W₀ from HSE06, in the bulk crystal, on HSE06's scale, with no like correction to the defect's levels": {"known_error": "G₀W₀'s edges aren't shown to be better than the hybrids'. It has no vertex terms or vibrations, its gap of Si is 1.41 eV, or 26% over the 1.12 measured at room temperature, and a start from r²SCAN made seven crystals' gaps 6 to 15% narrower.", "GaN": {"valence": -0.8, "conduction": 3.11}}}, "lowest held charges as the Fermi level rises through the gap of GaN": {"HSE06": ["+1"], "HISS": ["+1", "−1"], "TASK": ["+1", "−1"], "r²SCAN": ["+1"]}, "charge_transition_levels": [{"charges": "+1/0", "eV": {"HSE06": 4.62, "HISS": 5.29, "TASK": 4.19, "r²SCAN": 3.86}, "against GaN": {"over the conduction edge": ["HSE06", "HISS", "TASK", "r²SCAN"]}, "in_HSE06": {"both_charges_can_be_the_lowest": false, "mass_weighted_distortion_angstrom_root_u": 7.2, "note": "The two charges differ in their bonds, so the distortion and any relaxation energy include that rebonding, which may have a barrier.", "from the edges of GaN, eV": {"over_valence": 4.62, "under_conduction": -1.41}, "from the edges of amorphous Al₂SiO₅, eV": {"over_valence": 5.57, "under_conduction": 0.15}, "at the fixed atoms of charge 0": {"vertical_level_eV": 0.03, "relaxation_energy_eV": 4.59}, "eV in a cell of twice the area": 4.63}}, {"charges": "+1/−1", "eV": {"HSE06": 3.25, "HISS": 3.76, "TASK": 2.74, "r²SCAN": 2.6}, "against GaN": {"over the conduction edge": ["HSE06", "r²SCAN"], "in the gap": ["HISS", "TASK"]}, "in_HSE06": {"both_charges_can_be_the_lowest": true, "mass_weighted_distortion_angstrom_root_u": 7.8, "note": "The two charges differ in their bonds, so the distortion and any relaxation energy include that rebonding, which may have a barrier.", "from the edges of GaN, eV": {"over_valence": 3.25, "under_conduction": -0.04}, "from the edges of amorphous Al₂SiO₅, eV": {"over_valence": 4.19, "under_conduction": 1.52}, "eV in a cell of twice the area": 3.26}}, {"charges": "0/−1", "eV": {"HSE06": 1.87, "HISS": 2.22, "TASK": 1.3, "r²SCAN": 1.34}, "against GaN": {"in the gap": ["HSE06", "HISS", "TASK", "r²SCAN"]}, "in_HSE06": {"both_charges_can_be_the_lowest": false, "mass_weighted_distortion_angstrom_root_u": 2.3, "from the edges of GaN, eV": {"over_valence": 1.87, "under_conduction": 1.34}, "from the edges of amorphous Al₂SiO₅, eV": {"over_valence": 2.82, "under_conduction": 2.89}, "at the fixed atoms of charge 0": {"vertical_level_eV": 3.02, "relaxation_energy_eV": 1.14}, "at the fixed atoms of charge −1": {"vertical_level_eV": 0.99, "relaxation_energy_eV": 0.89}, "eV in a cell of twice the area": 1.89}}], "U = E(q+1) + E(q−1) − 2E(q), in eV, by q": {"0": {"HSE06": -2.74, "HISS": -3.08, "TASK": -2.89, "r²SCAN": -2.52}}, "charge_states": [{"charge": "+1", "formation_energy_eV": {"HSE06": -1.68, "HISS": -2.21, "r²SCAN": -1.03}, "in_HSE06": {"net_spin_moment_mu_B": 0, "atoms": [{"atom": "H276", "bonds_angstrom": {"N8": 1.005, "Ga53": 1.911}, "bond_angles_degrees": [173.6], "iao_charge": 0.26}, {"atom": "N8", "bonds_angstrom": {"H276": 1.005, "Ga22": 1.929, "Ga26": 1.942, "Ga21": 1.945}, "bond_angles_degrees": [81.5, 83.4, 85.9, 118.3, 118.8, 119.2], "iao_charge": -0.8, "iao_charge_in_the_clean_stack": -0.89}, {"atom": "Al177", "bonds_angstrom": {"O264": 1.675, "O242": 1.728, "O273": 1.759, "O190": 1.771}, "bond_angles_degrees": [89.2, 103.3, 106.7, 114.3, 120.5, 122.5], "iao_charge": 1.36, "iao_charge_in_the_clean_stack": 1.27}, {"atom": "Al223", "bonds_angstrom": {"O202": 1.734, "O236": 1.746, "O254": 1.766, "O186": 1.819}, "bond_angles_degrees": [89.7, 95.9, 108.1, 109.0, 123.9, 129.4], "iao_charge": 1.39, "iao_charge_in_the_clean_stack": 1.37}, {"atom": "O233", "bonds_angstrom": {"Si205": 1.607, "Al230": 1.76}, "bond_angles_degrees": [154.6], "iao_charge": -0.9, "iao_charge_in_the_clean_stack": -0.86}], "new_bonds_angstrom": {"N8–H276": 1.0, "Ga53–H276": 1.91}, "broken_bonds_angstrom": {"N8–Al177": 2.95, "Al223–O233": 2.73}, "largest_move_of_a_host_atom_angstrom": {"within 5 Å": 0.53, "beyond": 0.44}, "included_correction_for_periodic_images_eV": 0.09, "near_atoms_angstrom": {"H276": [1.78, 0.48, -0.05], "Ga18": [-1.71, -0.58, -0.79], "Ga22": [0.42, 1.74, -0.9], "N37": [0.48, 1.7, 1.13], "N33": [-1.7, -0.58, 1.15], "Ga21": [1.34, -1.45, -0.81], "N8": [1.81, 0.42, -1.06], "N36": [1.37, -1.39, 1.17], "N3": [-0.44, -1.92, -1.35], "N4": [-1.33, 1.22, -1.62], "Ga49": [-1.25, 1.19, 1.81], "Ga48": [-0.39, -1.88, 1.79], "Ga53": [1.82, 0.41, 1.85], "Ga19": [-2.55, 2.47, -0.77], "O273": [0.44, 1.39, -3.41], "N34": [-2.57, 2.46, 1.15], "Ga26": [3.66, 0.97, -0.82], "O264": [2.59, -0.72, -3.34], "Al177": [1.95, 0.69, -3.99], "O242": [2.73, 2.21, -3.73], "O190": [1.7, 0.27, -5.69], "O186": [1.8, 4.68, -4.07], "O236": [1.24, 2.87, -5.91], "Si205": [3.2, 5.47, -3.54], "Al230": [3.91, -3.42, -5.55], "Al223": [1.66, 4.56, -5.88], "O233": [3.72, -5.0, -4.79], "O202": [0.5, 5.45, -6.81], "O254": [2.87, 4.86, -7.12]}}, "change of HSE06's formation energy in a cell of twice the area, eV": -0.01, "higher_forms_without_the_electronic_search": {"r²SCAN": [{"eV_higher": 0.22, "net_spin_moment_mu_B": 0, "new_bonds_angstrom": {"Ga22–O273": 1.98, "Ga22–H276": 1.93, "N37–H276": 1.01}, "broken_bonds_angstrom": {"Ga22–N37": 2.92}}, {"eV_higher": 0.64, "net_spin_moment_mu_B": 0, "new_bonds_angstrom": {"Ga21–O257": 2.1, "Ga21–H276": 1.93, "N36–H276": 1.01}, "broken_bonds_angstrom": {"Ga21–N36": 2.93, "Al184–O251": 2.46}}, {"eV_higher": 1.08, "net_spin_moment_mu_B": 0, "new_bonds_angstrom": {"N33–H276": 1.02, "Ga48–H276": 1.88}, "broken_bonds_angstrom": {"N33–Ga48": 2.71}}]}}, {"charge": "0", "formation_energy_eV": {"HSE06": 2.94, "HISS": 3.08, "r²SCAN": 2.83}, "in_HSE06": {"net_spin_moment_mu_B": 1, "atoms": [{"atom": "H276", "bonds_angstrom": {}, "iao_charge": 0.06}], "largest_move_of_a_host_atom_angstrom": {"within 5 Å": 0.04, "beyond": 0.01}, "hirshfeld_spins": {"H276": 0.34, "N37": 0.08, "N33": 0.07, "N8": 0.06}, "hyperfine_couplings_MHz": [{"atom": "H276", "isotope": "H-1", "isotropic": 1143.0, "principal_values": [1141.3, 1141.5, 1146.2]}, {"atom": "Ga22", "isotope": "Ga-69", "isotropic": -128.6, "principal_values": [-134.5, -132.6, -118.7]}, {"atom": "Ga18", "isotope": "Ga-69", "isotropic": -120.8, "principal_values": [-127.8, -125.7, -108.7]}, {"atom": "N37", "isotope": "N-14", "isotropic": 22.5, "principal_values": [18.1, 18.1, 31.4]}], "localised_orbitals": [{"eV": 0.27, "spin": "up", "filling": 1.0, "share_on_the_near_atoms": 0.73, "largest_shares": {"H276": 0.3, "N37": 0.1, "N33": 0.08, "N8": 0.07}}, {"eV": 2.78, "spin": "down", "filling": 0.0, "share_on_the_near_atoms": 0.8, "largest_shares": {"H276": 0.42, "N37": 0.07}}], "included_correction_for_periodic_images_eV": 0.0, "near_atoms_angstrom": {"H276": [0.0, 0.0, 0.0], "Ga22": [0.49, 1.65, -0.93], "Ga18": [-1.71, -0.57, -0.82], "N37": [0.47, 1.71, 1.11], "Ga21": [1.36, -1.36, -0.88], "N33": [-1.74, -0.59, 1.16], "N36": [1.37, -1.38, 1.11], "N8": [1.84, 0.41, -1.49], "N3": [-0.46, -1.94, -1.37], "N4": [-1.36, 1.24, -1.66], "Ga49": [-1.27, 1.19, 1.79], "Ga53": [1.8, 0.42, 1.73], "Ga48": [-0.4, -1.88, 1.75], "Ga19": [-2.57, 2.46, -0.8], "N34": [-2.59, 2.46, 1.14], "Ga26": [3.56, 0.95, -0.82], "O273": [0.4, 1.37, -3.5]}}, "change of HSE06's formation energy in a cell of twice the area, eV": 0.0}, {"charge": "−1", "formation_energy_eV": {"HSE06": 4.82, "HISS": 5.3, "r²SCAN": 4.16}, "in_HSE06": {"net_spin_moment_mu_B": 0, "atoms": [{"atom": "H276", "bonds_angstrom": {"Ga18": 1.723, "Ga22": 1.757}, "bond_angles_degrees": [115.7], "iao_charge": -0.23}], "new_bonds_angstrom": {"Ga18–H276": 1.72, "Ga22–H276": 1.76}, "largest_move_of_a_host_atom_angstrom": {"within 5 Å": 0.17, "beyond": 0.07}, "localised_orbitals": [{"eV": 1.36, "spin": "both", "filling": 1.0, "share_on_the_near_atoms": 0.8, "largest_shares": {"H276": 0.32, "N4": 0.09, "N8": 0.08, "N33": 0.07}}], "included_correction_for_periodic_images_eV": 0.11, "near_atoms_angstrom": {"H276": [-0.07, 0.01, -0.23], "Ga22": [0.46, 1.55, -0.87], "Ga18": [-1.6, -0.54, -0.78], "Ga21": [1.31, -1.31, -0.87], "N37": [0.49, 1.74, 1.16], "N33": [-1.78, -0.6, 1.21], "N36": [1.37, -1.38, 1.13], "N8": [1.9, 0.42, -1.52], "Ga49": [-1.25, 1.17, 1.78], "N3": [-0.46, -2.0, -1.4], "Ga53": [1.79, 0.42, 1.72], "Ga48": [-0.41, -1.87, 1.74], "N4": [-1.4, 1.3, -1.75], "Ga19": [-2.58, 2.47, -0.82], "N34": [-2.58, 2.45, 1.13], "Ga26": [3.58, 0.96, -0.83], "O273": [0.43, 1.37, -3.54]}}, "change of HSE06's formation energy in a cell of twice the area, eV": 0.01, "higher_forms_without_the_electronic_search": {"HSE06": [{"eV_higher": 0.06, "net_spin_moment_mu_B": 0, "new_bonds_angstrom": {"Ga19–H276": 1.74, "Ga22–H276": 1.86, "Ga23–H276": 1.85}}], "r²SCAN": [{"eV_higher": 0.07, "net_spin_moment_mu_B": 0, "new_bonds_angstrom": {"Ga19–H276": 1.74, "Ga22–H276": 1.85, "Ga23–H276": 1.84}}, {"eV_higher": 0.27, "net_spin_moment_mu_B": 0, "new_bonds_angstrom": {"Ga48–H276": 1.81, "Ga49–H276": 1.82, "Ga53–H276": 1.84}}, {"eV_higher": 0.38, "net_spin_moment_mu_B": 0, "new_bonds_angstrom": {"Ga21–H276": 1.85, "Ga25–H276": 1.72, "Ga26–H276": 1.92}, "broken_bonds_angstrom": {"Al184–O251": 2.52}}, {"eV_higher": 0.47, "net_spin_moment_mu_B": 0, "new_bonds_angstrom": {"Ga22–H276": 1.93, "Ga26–H276": 1.77, "Ga27–H276": 1.75}}]}}], "agreement_of_the_functionals": {"formation_energies_of_one_sign": "3 of 3"}, "run_times": ["r²SCAN relaxation in our DFT code, 26 runs (275 to 276 atoms): 82 to 568 s each on 16 vCPUs (AMD EPYC, AMD EPYC 9755, Intel Xeon, Intel Xeon 6975P-C, Intel Xeon Platinum 8488C).", "search of the defect's forms with the learned potential PET-MAD, 2 runs (276 atoms): 349 to 350 s each on 16 vCPUs (AMD EPYC, Intel Xeon).", "r²SCAN single point with a search for lower states in our DFT code, 4 runs (275 to 276 atoms): 134 to 343 s each on 16 vCPUs (AMD EPYC, Intel Xeon).", "r²SCAN rough single points on the proposed forms in our DFT code, 8 runs (276 atoms): 85 to 371 s each on 16 vCPUs (AMD EPYC, Intel Xeon).", "relaxations with a learned potential, and not DFT, 6 runs (276 atoms): 9 to 24 s each on one shared H100.", "HSE06 relaxation in our DFT code, 4 runs (275 to 276 atoms): 308 to 687 s each on 16 vCPUs (AMD EPYC, Intel Xeon).", "HSE06 single point with a search for lower states in our DFT code (275 atoms): 43 s on one H200.", "HSE06 relaxation in our DFT code (276 atoms): 437 s on 32 vCPUs (AMD EPYC).", "HSE06 single point with a search for lower states in our DFT code, 6 runs (276 atoms): 38 to 46 s each on one H100.", "HISS single point with a search for lower states in our DFT code, 4 runs (275 to 276 atoms): 53 to 75 s each on one H100.", "TASK single point with a search for lower states in our DFT code, 3 runs (276 atoms): 13 to 17 s each on one H100.", "TASK single point with a search for lower states in our DFT code (275 atoms): 131 s on 16 vCPUs (AMD EPYC).", "r²SCAN relaxation in our DFT code (275 atoms): 13 s on one H100.", "HSE06 relaxation in our DFT code (550 atoms): 34 s on one H200.", "HSE06 relaxation in our DFT code, 3 runs (551 atoms): 39 to 68 s each on one H100."]}